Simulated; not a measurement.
{"formula": "Ti2AgGa3", "space_group": "Imm2", "property": "electric field gradients and quadrupole couplings", "method": {"name": "r²SCAN", "program": "dft", "known_error": "In our tests on 74 crystals, 83 quadrupole couplings of various elements lay typically 10% from the measured ones, and within 25% four times in five, though small ones can be far off."}, "notes": ["The gradients are for atoms at rest. Vzz is the tensor's principal value of largest size. A coupling is the size of eQVzz/h, for the isotope's tabulated quadrupole moment Q (Stone, IAEA, INDC(NDS)-0833, 2021). A site's number counts its element's sites in the structure's order."], "caution": "Some of these results are doubtful; see the notes after them.", "values": {"sites": {"Ti": {"Vzz_1e21_V_per_m2": -6.36, "asymmetry": 0.02, "isotope": "49Ti", "quadrupole_coupling_size_MHz": 38.0, "highest_NQR_line_MHz": 8.14}, "Ag": {"Vzz_1e21_V_per_m2": 2.19, "asymmetry": 0.11}, "Ga1": {"Vzz_1e21_V_per_m2": -4.78, "asymmetry": 0.69, "Vzz_axis": "along c (towards a neighbouring Ag)", "isotope": "69Ga", "quadrupole_coupling_size_MHz": 19.8, "highest_NQR_line_MHz": 10.7}, "Ga2": {"Vzz_1e21_V_per_m2": 3.48, "asymmetry": 0.12, "Vzz_axis": "along b", "isotope": "69Ga", "quadrupole_coupling_size_MHz": 14.4, "highest_NQR_line_MHz": 7.21}, "Ga3": {"Vzz_1e21_V_per_m2": 6.08, "asymmetry": 0.89, "Vzz_axis": "along b", "isotope": "69Ga", "quadrupole_coupling_size_MHz": 25.1, "highest_NQR_line_MHz": 14.1}}}, "structure": {"cell": {"a": 4.319, "b": 5.907, "c": 7.475}, "sites": [["Ti", "4d", 0, 0.2464, 0], ["Ag", "2a", 0, 0, 0.3347], ["Ga", "2a", 0, 0, 0.6689], ["Ga", "2b", 0, 0.5, 0.3319], ["Ga", "2b", 0, 0.5, 0.6643]], "relaxed_in": "r²SCAN", "starting_structure": "a guess, made by putting other elements into a known structure and scaling its cell"}, "ground_state": {"method": "r²SCAN", "program": "dft", "energy_above_hull_meV_per_atom": 124, "magnetic_order": "none"}, "notes_on_the_results": {"notes": ["By Löwdin's projections, Ga1's p orbital along the axis of Vzz holds 0.95 electrons, and the two across it 0.79 each on average; Ga2's p orbital along the axis of Vzz holds 0.91 electrons, and the two across it 0.82 each on average; Ga3's p orbital along the axis of Vzz holds 0.75 electrons, and the two across it 0.94 each on average. These counts move charge from anions to cations, so they compare only between sites with like neighbours, and to about 0.03 electron. In our tests an imbalance of under 0.2 electron followed the gradient poorly.", "At Ti and Ag, a coarser mesh of k-points may change the gradient by up to a quarter, or by 0.04 × 10²¹ V/m² where it is small.", "Where the asymmetry is near 1, Vzz's sign and axis say little.", "The remaining notes are on the crystal's structure and ground state.", "The crystal's relaxation began in space group Cm with 6 atoms in the primitive cell, and ended within 0.03 Å of the higher symmetry of space group Imm2."]}, "run_times": {"this_property": ["r²SCAN single point with electric field gradients, 2 runs (6 atoms): 26 s (2,112 k-points) and 51 s (4,356 k-points) on 16 vCPUs (AMD EPYC).", "r²SCAN single point (6 atoms, 972 k-points): 54 s on 4 vCPUs (AMD EPYC).", "Together these used 24 vCPU-minutes."]}}